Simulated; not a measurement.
{"formula": "Y2NiIr2", "space_group": "Immm", "property": "electric field gradients and quadrupole couplings", "method": {"name": "r²SCAN", "program": "our DFT code", "known_error": "These runs use's own PAW data, which differ from the ground state's."}, "notes": ["The gradients are for atoms at rest. Vzz is the tensor's principal value of largest size. A coupling is the size of eQVzz/h, for the isotope's tabulated quadrupole moment Q (Stone, IAEA, INDC(NDS)-0833, 2021).", "Spin–orbit coupling is left out, which can move the gradients at and beside Ir. In our tests it moved some heavy elements' by next to nothing, and Bi's in Bi₂Se₃ by over half."], "caution": "Some of these results are doubtful; see the notes after them.", "values": {"sites": {"Y": {"Vzz_1e21_V_per_m2": -6.84, "asymmetry": 0.79}, "Ni": {"Vzz_1e21_V_per_m2": 2.2, "asymmetry": 0.65, "isotope": "61Ni", "quadrupole_coupling_size_MHz": 8.62, "highest_NQR_line_MHz": 4.6}, "Ir": {"Vzz_1e21_V_per_m2": -33.2, "asymmetry": 0.92, "Vzz_axis": "along b (towards a neighbouring Ir)", "isotope": "191Ir", "quadrupole_coupling_size_MHz": 655, "highest_NQR_line_MHz": 371}}}, "structure": {"cell": {"a": 4.206, "b": 5.481, "c": 8.292}, "sites": [["Y", "4i", 0, 0, 0.2998], ["Ni", "2b", 0, 0.5, 0.5], ["Ir", "4g", 0, 0.2554, 0]], "relaxed_in": "r²SCAN", "starting_structure": "a calculated one from the Alexandria database"}, "ground_state": {"method": "r²SCAN", "program": "our DFT code", "energy_above_hull_meV_per_atom": 37, "magnetic_order": "none"}, "notes_on_the_results": {"notes": ["By Löwdin's projections in our DFT code, Ir's d orbitals hold 8.15 electrons, and dxy + dx²−y² − (dxz + dyz)/2 − dz² is +0.17, with z along the axis of Vzz. These counts move charge from anions to cations, so they compare only between sites with like neighbours, and to about 0.03 electron. A positive imbalance makes Vzz more positive, but uneven p orbitals, which aren't counted, often outweigh it.", "The gradient at Ir is less sure than the known error says.", "The gradient at Ni is less sure than the known error says. In our repeats of gradients over 0.3 × 10²¹ V/m² that passed our other checks, our DFT code's and VASP's sizes differed by over a quarter at 17 of 48 sites of Ni, against 4% of the sites of most other elements.", "At Y and Ni, a coarser mesh of k-points may change the gradient by up to a quarter, or by 0.04 × 10²¹ V/m² where it is small.", "Where the asymmetry is near 1, Vzz's sign and axis say little."]}, "run_times": {"this_property": ["Our DFT code, r²SCAN single point with electric field gradients (5 atoms, 4,000 k-points): 2.9 min on 4 vCPUs (Intel Xeon).", "Our DFT code, r²SCAN single point with electric field gradients on a coarser k-mesh as a check (5 atoms, 1,944 k-points): 31 s on 4 vCPUs (Intel Xeon).", "Our DFT code, r²SCAN single point (5 atoms, 864 k-points): 22 s on 4 vCPUs (AMD EPYC).", "Together these used 15 vCPU-minutes."]}}